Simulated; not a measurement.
{"material": "ZrO2 with Y on 12.5% of the cation sites and compensating vacancies on 3.12% of the O sites, with the dopants in quasi-random arrangement 3, stress-free", "series": ["ZrO2 with 4 Y on cation sites and 2 anion vacancies, in a cell of 32 formula units, stress-free: the dopants' arrangement changes", "ZrO2 with 4 X on cation sites and 2 anion vacancies, in a cell of 32 formula units, with the dopants in quasi-random arrangement 3, stress-free: the element X changes", "ZrO2 with 2n Y on cation sites and n anion vacancies, in a cell of 32 formula units, with the dopants in quasi-random arrangement 3, stress-free: the number n changes"], "method": "Plane-wave PAW DFT in our DFT code, with static nuclei, in a neutral periodic cell of 32 formula units, Zr28Y4O62. Structures were searched with the learned potential PET-MAD, which also proposed the steps, and relaxed on r²SCAN+rVV10's forces at the k-point (¼, ¼, ¼). Values in r²SCAN, PBEsol and LDA are each relaxed again in that functional, on its own lattice, and HSE06's are single points on the r²SCAN+rVV10 structures. Energies, gaps and charges are taken on four k-points that include Γ, after a search for lower electronic states, which also tries spin in the main method, and in the others if the gap is narrow. A gap is between the last filled and the first empty level there, a defect's included. The smooth cutoff is centred at 570 eV, or 510 eV in HSE06. The cell's edges are free and its angles held. The polar phase's long axis is a, its polar and spacer layers alternate along b, and its polar axis is c. Space groups are those of the pure oxides. The starting state was tested for a plateau by relaxing its atoms further, towards 0.001 eV/Å, and then its cell if they moved, and any fall of over 0.5 meV per formula unit was kept. The reversed states and any minimum on a route weren't tested so. The cations are in one fixed quasi-random arrangement. Coordinations are Hoppe's effective ones, with their weighted bond lengths. The dopants' and vacancies' sites aren't searched again in the reversed state, so it can differ in energy. Uniform reversal is a climbing elastic band on which the rows of anions along c are held in step, as is the ions' net shift along a and b. The atoms are otherwise free. A barrier is its top over the starting state. That top wasn't tested for a second unstable direction, so a lower way may lie beside it. The polarisation is half the charge that a reversal moves along c, by Berry phases. Those phases, and the images' and the reversed state's energies, are at (¼, ¼, ¼). The steepest slope is the field along c at which the band's own path would run downhill throughout. Nothing is relaxed in a field, so it only estimates the intrinsic coercive field. Real films switch by nuclei and moving walls, at lower fields.", "known_errors": ["The checks against measurements give mean differences, for r²SCAN+rVV10 unless another method is named. Our marks were set beforehand. A value's is in brackets, and changes between compositions or stresses have to be within 50% of their size, with 80% going the right way.", "The polarisation by the tetragonal route, against spontaneous ones inferred from Y-doped HfO2 films: 12% off on 3 values (mark 20%). This met our marks.", "That polarisation, against √3 times the remanent one of (111) HfO2 films with Ce, Y or Zr: 2.1 times as large on 5 values (mark 20%); the changes are 46% off; 2 of 2 go the right way. This missed our marks. A remanent value counts only the part of a film that is polar and switches.", "The steepest slope of a uniform reversal's energy against its polarisation, on the route where it's least, against the coercive fields along c of (111) HfO2 films with Ce, Y or Zr: 7.7 times as large on 5 values (mark 50%). This missed our marks. Films switch by nuclei and moving walls.", "Barriers have no measured values. Other dopants weren't checked, nor the effects of vacancies or strain.", "VASP's r²SCAN+rVV10 differs by 4% on 22 barriers (of 74 meV per formula unit on average).", "In undoped crystals, on 24 barriers (of 106 meV per formula unit on average), the differences from the RPA are 5% for r²SCAN+rVV10, 7% for r²SCAN, 5% for PBEsol, 9% for LDA and 12% for HSE06.", "The free path is searched twice, the second time harder, and the lower sound one is kept. ", "Our DFT code warns that the Berry phases' mesh is coarse, but 2×2×4 k-points changed 15 polarisations by 0.3% at most.", "Another quasi-random arrangement of the dopants changed 48 uniform barriers by 11% on average, and 37 meV per formula unit at most."], "starting_state": {"r²SCAN+rVV10": {"a_b_c_A": [5.267, 5.109, 5.133], "volume_per_cation_site_A3": 34.53, "by_element": {"Y": {"coordination": 6.9, "bond_A": 2.292, "bader_charge_e": 2.25}, "Zr": {"coordination": 6.5, "bond_A": 2.138, "bader_charge_e": 2.68}, "O": {"coordination": 3.3, "bond_A": 2.151, "bader_charge_e": -1.36}}, "mean_anion_shifts_from_fluorite_A": {"tetragonal_along_a": 0.304, "polar_along_c": 0.23, "antipolar_along_c": 0.223}}, "gap_eV": {"r²SCAN+rVV10": 4.02, "HSE06": 5.09}}, "uniform_reversal": {"by the tetragonal structure": {"motion": "The threefold oxygens go back through their fluorite sites, and the same layers end polar.", "no_band_to_a_reversed_state": "In r²SCAN+rVV10 the reversed state distorted past our own limits for counting it as that phase, or changed its variant. It ended 0.31 Å rms from the pure polar phase, with 6 atoms over 0.7 Å from its sites, and 42% of the way to the tetragonal phase.", "barrier_to_the_tetragonal_phase_meV_per_formula_unit": {"r²SCAN+rVV10": 27.6, "HSE06": 29.1}, "r²SCAN+rVV10": {"tetragonal_minimum": "yes", "anions'_mean_travel_against_the_cations_A": 0.242, "effective_charge_of_an_anion_over_that_travel_e": -2.0, "images": {"charge_switched_uC_per_cm2": [0.0, 4.9, 10.3, 17.3, 27.5, 37.8, 43.5], "energy_meV_per_formula_unit": [0.0, 8.0, 21.5, 27.6, 16.6, -10.0, -18.6], "largest_force_left_eV_per_A": 0.05}}, "top": {"r²SCAN+rVV10": {"a_b_c_A": [5.218, 5.128, 5.145], "volume_per_cation_site_A3": 34.42, "by_element": {"Y": {"coordination": 7.3, "bond_A": 2.308, "bader_charge_e": 2.26}, "Zr": {"coordination": 6.4, "bond_A": 2.137, "bader_charge_e": 2.68}, "O": {"coordination": 3.3, "bond_A": 2.154, "bader_charge_e": -1.36}}, "mean_anion_shifts_from_fluorite_A": {"tetragonal_along_a": 0.226, "polar_along_c": 0.123, "antipolar_along_c": 0.11}}, "gap_eV": {"r²SCAN+rVV10": 4.11, "HSE06": 5.18}}}, "with the layers changing roles": {"motion": "The spacer layers turn polar as the polar ones turn into spacers. Halfway is the Pbcn structure, or the tetragonal one where the antipolar shift vanishes.", "no_band_to_a_reversed_state": "In r²SCAN+rVV10 the reversed state relaxed to a structure nearer to the tetragonal phase. It ended 0.21 Å rms from the pure tetragonal phase, with 0 atoms over 0.7 Å from its sites, and 13% of the way to the antipolar phase."}, "across the cation planes": {"motion": "The threefold oxygens go on through a plane of cations, by the Pbcm structure. That moves charge the opposite way to the other two routes.", "no_band_to_a_reversed_state": "In r²SCAN+rVV10 the reversed state distorted past our own limits for counting it as that phase, or changed its variant. It ended 0.31 Å rms from the pure polar phase, with 5 atoms over 0.7 Å from its sites, and 34% of the way to the tetragonal phase."}}, "run_times": ["tighter r²SCAN+rVV10 relaxations of the phases in our DFT code, 4 runs (94 atoms): 52 to 143 s each on 8 vCPUs (AMD EPYC, Intel Xeon).", "one route's r²SCAN+rVV10 relaxations and elastic bands in our DFT code, with starts and steps from PET-MAD, 3 runs (94 atoms): 382 to 3,066 s each on 8 vCPUs (Intel Xeon).", "r²SCAN+rVV10 single points in our DFT code, with a search for lower electronic states and Bader charges (94 atoms): 544 s on 16 vCPUs (Intel Xeon).", "the phases, bands and saddle relaxed again in r²SCAN, in our DFT code, with steps from PET-MAD (94 atoms): 602 s on 8 vCPUs (Intel Xeon).", "tighter r²SCAN relaxations of the phases in our DFT code (94 atoms): 539 s on 8 vCPUs (Intel Xeon).", "r²SCAN single points in our DFT code, with a search for lower electronic states (94 atoms): 170 s on 16 vCPUs (Intel Xeon).", "the phases, bands and saddle relaxed again in PBEsol, in our DFT code, with steps from PET-MAD (94 atoms): 202 s on 8 vCPUs (Intel Xeon).", "tighter PBEsol relaxations of the phases in our DFT code (94 atoms): 333 s on 8 vCPUs (Intel Xeon).", "PBEsol single points in our DFT code, with a search for lower electronic states (94 atoms): 48 s on 16 vCPUs (Intel Xeon).", "the phases, bands and saddle relaxed again in LDA, in our DFT code, with steps from PET-MAD (94 atoms): 344 s on 8 vCPUs (Intel Xeon).", "tighter LDA relaxations of the phases in our DFT code (94 atoms): 515 s on 8 vCPUs (Intel Xeon).", "LDA single points in our DFT code, with a search for lower electronic states (94 atoms): 46 s on 16 vCPUs (Intel Xeon).", "HSE06 single points in our DFT code, with a search for lower electronic states (94 atoms): 1,559 s on 16 vCPUs (Intel Xeon).", "r²SCAN+rVV10 single points in our DFT code, with a search for lower electronic states and Berry phases (94 atoms): 248 s on 16 vCPUs (Intel Xeon 6975P-C)."]}